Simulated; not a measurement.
{"formula": "Li3Mg2TaO6", "space_group": "C2/m", "property": "band gap", "method": {"name": "HSE06, without phonons or spin–orbit coupling, but for the values that name the coupling", "program": "dft"}, "notes": ["HSE06's band edges were sought on its k-mesh, at points where the ground state's bands lie at or near their edges, and where its own levels pointed to a narrower gap. So a place that symmetry doesn't fix is usually taken from those bands, and is only rough.", "The change that spin–orbit coupling makes to the gap is from HSE06 made self-consistent with it.", "Coordinates of k are in the reciprocal axes of the conventional cell."], "values": {"band_gap_eV": 5.97, "gap_type": "indirect", "valence_top_at": "near k = (0.24, 0.19, −0.07)", "conduction_bottom_at": "zone-boundary point k = (0, 1, 0)", "least_direct_gap_eV": 6.12, "least_direct_gap_at": "zone-boundary point k = (0, 1, 0)", "band_gap_with_spin_orbit_eV": 5.95, "least_direct_gap_with_spin_orbit_eV": 6.1}, "structure": {"cell": {"a": 5.189, "b": 8.977, "c": 5.14, "beta": 109.77}, "sites": [["Li", "2a", 0, 0, 0], ["Li", "4g", 0, 0.3282, 0], ["Mg", "4h", 0, 0.1664, 0.5], ["Ta", "2d", 0, 0.5, 0.5], ["O", "4i", 0.2563, 0, 0.7268], ["O", "8j", 0.2365, 0.3399, 0.7304]], "relaxed_in": "r²SCAN", "starting_structure": "a calculated one from the Alexandria database"}, "ground_state": {"method": "r²SCAN", "program": "dft", "energy_above_hull_meV_per_atom": 16, "band_gap_eV": 4.87, "band_gap_with_spin_orbit_eV": 4.84, "magnetic_order": "none"}, "notes_on_the_results": {"on_the_method": {"known_error": "In our tests on 35 oxides of early transition metals to which it gave over 4 eV, HSE06's gap was always wider than the measured one, mostly an edge of absorption, by 1.0 eV on average."}}, "run_times": {"this_property": ["HSE06 single point with band energies, 2 runs (12 atoms): 10 s (36 k-points, bands at 1 k-point) and 22 s (60 k-points, bands at 6 k-points) on 16 vCPUs (Intel Xeon).", "HSE06+SOC single point with band energies (12 atoms, 36 k-points, bands at 1 k-point): 32 s on 16 vCPUs (Intel Xeon).", "Together these used 17 vCPU-minutes."]}}